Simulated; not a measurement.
{"material": "amorphous Mg₀.₉Al₀.₁O₀.₆₄N₀.₂₇ on 4H-SiC", "family": "amorphous insulators on GaN and silicon carbide", "design": {"channel": "4H-SiC", "host": "Mg", "guest": "Al", "share": 0.1, "nitrogen": 0.3}, "what": "one periodic stack of amorphous Mg₀.₉Al₀.₁O₀.₆₄N₀.₂₇ and 4H-SiC(0001), with two interfaces", "formula": "Al7Mg63C120H24N23O51Si120", "method": "Quenched from the melt with the learned potential PET-MAD, and partly relaxed in r²SCAN with the channel's inner planes held. The barriers use this stack's line-up, HSE06 edges for the channel, and dielectric-dependent PBE0 edges for the vibrating glass. The channel is two mirrored halves, whose backs are capped with hydrogen and face each other across a gap.", "check_against_measurements": {"summary": "Barriers for holes were compared with 18 photoemission values from three groups, mostly of simple oxides on GaN. A change of insulator within one group's values was 0.63 eV off, against 1.03 eV for predicting no change, but among the metal oxides alone it was hardly better than predicting no change. Barriers for electrons failed the same check (1.6 eV off, no better than no change), and oxynitrides, the interface's own dipole and the other properties are unchecked.", "properties": {"barrier for holes": {"bar": "missed, with an error in a change of 0.63 eV, where 0.5 was allowed and predicting no change gives 1.03", "least_change_taken_as_resolved": "0.65 eV"}}, "failed": {"barrier for electrons": "an error in a change of 1.63 eV, against a bar of 0.50 and 1.60 for predicting no change"}}, "known_limit": "Against 12 measured cases on GaN and SiC, ten of this method's conduction edges were within about 0.8 eV, as often high as low. MgO's was about 3 eV too low, and that of an oxide of Al and Ti 1.5 eV too high. So a change in the barrier for electrons between insulators was no better than predicting none.", "caveats": ["By our own rule, a cell is partly crystallised if its cations' strongest Bragg peak is over half a perfect crystal's. Glassy ones have 0.15 to 0.4 of it, and some lie between.", "The hybrid's gaps of these glasses can miss those of real films by about 2 eV either way. Silica's is 9.9 eV against a measured 8.9 (Afanas'ev and Stesmans, 2000), and MgO's barriers on GaN are 2.3 eV for holes and 0.1 for electrons, against a measured 1.2 and 2.8 (Supardan and colleagues, 2019)."], "why_null": "On GaN, this method put the conduction edge about 3 eV too low for MgO, and 1.5 eV too high for an oxide of Al and Ti, so it gives no barrier for electrons for insulators like those.", "quench_ps": 13.8, "partly_crystallised": false, "strongest_bragg_peak_of_the_cations": 0.324, "barriers_ev": {"electrons": null, "holes": 1.679}, "r2scan_gap_at_one_k_point_ev": 0.905, "largest_force_left_ev_angstrom": 0.082, "structure_from_learned_potential": {"lattice_angstrom": [[9.228, 5.328, 0.0], [-9.228, 5.328, 0.0], [0.0, 0.0, 46.914]], "sites_fractional": [["Si", 0.9991, 0.5034, 0.584], ["Si", 0.1687, 0.8343, 0.5839], ["Si", 0.9984, 0.9987, 0.5876], ["Si", 0.1607, 0.3353, 0.5845], ["Si", 0.3344, 0.6689, 0.586], ["Si", 0.3299, 0.166, 0.5836], ["Si", 0.4945, 0.5002, 0.5837], ["Si", 0.6656, 0.8344, 0.5856], ["Si", 0.5003, 0.0002, 0.5828], ["Si", 0.6645, 0.3364, 0.5834], ["Si", 0.8272, 0.6651, 0.5846], ["Si", 0.8342, 0.1731, 0.5832], ["C", 0.167, 0.6683, 0.5709], ["C", 0.333, 0.0009, 0.5704], ["C", 0.1629, 0.165, 0.5714], ["C", 0.3309, 0.5012, 0.5704], ["C", 0.5017, 0.8348, 0.5708], ["C", 0.4969, 0.3338, 0.5707], ["C", 0.6638, 0.6679, 0.5713], ["C", 0.8329, 0.0015, 0.5723], ["C", 0.6653, 0.1694, 0.5703], ["C", 0.8309, 0.5019, 0.5707], ["C", 0.9979, 0.832, 0.5722], ["C", 0.9969, 0.3372, 0.5696], ["Si", 0.1668, 0.6666, 0.5307], ["Si", 0.3329, 0.9999, 0.5302], ["Si", 0.1655, 0.166, 0.5311], ["Si", 0.3328, 0.5003, 0.5307], ["Si", 0.5005, 0.8331, 0.5307], ["Si", 0.499, 0.3334, 0.5304], ["Si", 0.666, 0.6672, 0.5307], ["Si", 0.8336, 0.0002, 0.5313], ["Si", 0.6667, 0.1672, 0.5302], ["Si", 0.8332, 0.5005, 0.5304], ["Si", 0.9996, 0.8333, 0.5312], ["Si", 0.9998, 0.3342, 0.5301], ["C", 0.1667, 0.5, 0.5172], ["C", 0.3333, 0.8333, 0.5172], ["C", 0.1667, 1.0, 0.5172], ["C", 0.3333, 0.3333, 0.5172], ["C", 0.5, 0.6667, 0.5172], ["C", 0.5, 0.1667, 0.5172], ["C", 0.6667, 0.5, 0.5172], ["C", 0.8333, 0.8333, 0.5172], ["C", 0.6667, 1.0, 0.5172], ["C", 0.8333, 0.3333, 0.5172], ["C", 0.0, 0.6667, 0.5172], ["C", 0.0, 0.1667, 0.5172], ["Si", 0.1667, 0.5, 0.4768], ["Si", 0.3333, 0.8333, 0.4768], ["Si", 0.1667, 1.0, 0.4768], ["Si", 0.3333, 0.3333, 0.4768], ["Si", 0.5, 0.6667, 0.4768], ["Si", 0.5, 0.1667, 0.4768], ["Si", 0.6667, 0.5, 0.4768], ["Si", 0.8333, 0.8333, 0.4768], ["Si", 0.6667, 1.0, 0.4768], ["Si", 0.8333, 0.3333, 0.4768], ["Si", 0.0, 0.6667, 0.4768], ["Si", 0.0, 0.1667, 0.4768], ["C", 0.1667, 0.6667, 0.4634], ["C", 0.3333, 0.0, 0.4634], ["C", 0.1667, 0.1667, 0.4634], ["C", 0.3333, 0.5, 0.4634], ["C", 0.5, 0.8333, 0.4634], ["C", 0.5, 0.3333, 0.4634], ["C", 0.6667, 0.6667, 0.4634], ["C", 0.8333, 0.0, 0.4634], ["C", 0.6667, 0.1667, 0.4634], ["C", 0.8333, 0.5, 0.4634], ["C", 0.0, 0.8333, 0.4634], ["C", 0.0, 0.3333, 0.4634], ["Si", 0.1667, 0.6667, 0.4231], ["Si", 0.3333, 0.0, 0.4231], ["Si", 0.1667, 0.1667, 0.4231], ["Si", 0.3333, 0.5, 0.4231], ["Si", 0.5, 0.8333, 0.4231], ["Si", 0.5, 0.3333, 0.4231], ["Si", 0.6667, 0.6667, 0.4231], ["Si", 0.8333, 0.0, 0.4231], ["Si", 0.6667, 0.1667, 0.4231], ["Si", 0.8333, 0.5, 0.4231], ["Si", 0.0, 0.8333, 0.4231], ["Si", 0.0, 0.3333, 0.4231], ["C", 1.0, 0.5, 0.4098], ["C", 0.1667, 0.8333, 0.4098], ["C", 0.0, 0.0, 0.4098], ["C", 0.1667, 0.3333, 0.4098], ["C", 0.3333, 0.6667, 0.4098], ["C", 0.3333, 0.1667, 0.4098], ["C", 0.5, 0.5, 0.4098], ["C", 0.6667, 0.8333, 0.4098], ["C", 0.5, 1.0, 0.4098], ["C", 0.6667, 0.3333, 0.4098], ["C", 0.8333, 0.6667, 0.4098], ["C", 0.8333, 0.1667, 0.4098], ["Si", 1.0, 0.5, 0.3695], ["Si", 0.1667, 0.8333, 0.3695], ["Si", 0.0, 0.0, 0.3695], ["Si", 0.1667, 0.3333, 0.3695], ["Si", 0.3333, 0.6667, 0.3695], ["Si", 0.3333, 0.1667, 0.3695], ["Si", 0.5, 0.5, 0.3695], ["Si", 0.6667, 0.8333, 0.3695], ["Si", 0.5, 1.0, 0.3695], ["Si", 0.6667, 0.3333, 0.3695], ["Si", 0.8333, 0.6667, 0.3695], ["Si", 0.8333, 0.1667, 0.3695], ["C", 0.1667, 0.6667, 0.356], ["C", 0.3333, 0.0, 0.356], ["C", 0.1667, 0.1667, 0.356], ["C", 0.3333, 0.5, 0.356], ["C", 0.5, 0.8333, 0.356], ["C", 0.5, 0.3333, 0.356], ["C", 0.6667, 0.6667, 0.356], ["C", 0.8333, 0.0, 0.356], ["C", 0.6667, 0.1667, 0.356], ["C", 0.8333, 0.5, 0.356], ["C", 0.0, 0.8333, 0.356], ["C", 0.0, 0.3333, 0.356], ["H", 0.1667, 0.6667, 0.3332], ["H", 0.3333, 0.0, 0.3332], ["H", 0.1667, 0.1667, 0.3332], ["H", 0.3333, 0.5, 0.3332], ["H", 0.5, 0.8333, 0.3332], ["H", 0.5, 0.3333, 0.3332], ["H", 0.6667, 0.6667, 0.3332], ["H", 0.8333, 0.0, 0.3332], ["H", 0.6667, 0.1667, 0.3332], ["H", 0.8333, 0.5, 0.3332], ["H", 0.0, 0.8333, 0.3332], ["H", 0.0, 0.3333, 0.3332], ["Si", 0.997, 0.5014, 0.9998], ["Si", 0.1693, 0.8389, 0.0006], ["Si", 0.0024, 0.006, 0.9982], ["Si", 0.1654, 0.3385, 0.9975], ["Si", 0.3339, 0.6691, 0.0007], ["Si", 0.332, 0.1739, 0.9981], ["Si", 0.4968, 0.5025, 0.0002], ["Si", 0.6729, 0.835, 0.9983], ["Si", 0.5017, 0.0012, 0.0006], ["Si", 0.6656, 0.3331, 0.9984], ["Si", 0.8343, 0.6682, 0.0002], ["Si", 0.831, 0.1682, 0.9978], ["C", 0.165, 0.6689, 0.0133], ["C", 0.3353, 0.004, 0.0133], ["C", 0.1665, 0.1724, 0.0133], ["C", 0.3317, 0.5024, 0.0138], ["C", 0.5036, 0.8348, 0.0128], ["C", 0.5008, 0.3371, 0.0134], ["C", 0.6677, 0.6684, 0.0132], ["C", 0.8334, 0.0021, 0.0131], ["C", 0.6654, 0.1675, 0.0136], ["C", 0.8326, 0.5014, 0.0134], ["C", 0.0007, 0.8355, 0.0132], ["C", 0.9983, 0.3362, 0.0128], ["Si", 0.1666, 0.6666, 0.0536], ["Si", 0.3338, 0.0014, 0.0533], ["Si", 0.1666, 0.1681, 0.0528], ["Si", 0.3326, 0.4999, 0.0535], ["Si", 0.5009, 0.8333, 0.0533], ["Si", 0.4999, 0.3336, 0.0531], ["Si", 0.6671, 0.6671, 0.0534], ["Si", 0.8335, 0.0007, 0.0528], ["Si", 0.6666, 0.167, 0.0533], ["Si", 0.833, 0.4998, 0.0534], ["Si", 0.0001, 0.834, 0.0533], ["Si", 0.9996, 0.3332, 0.0529], ["C", 0.1667, 0.5, 0.067], ["C", 0.3333, 0.8333, 0.067], ["C", 0.1667, 1.0, 0.067], ["C", 0.3333, 0.3333, 0.067], ["C", 0.5, 0.6667, 0.067], ["C", 0.5, 0.1667, 0.067], ["C", 0.6667, 0.5, 0.067], ["C", 0.8333, 0.8333, 0.067], ["C", 0.6667, 1.0, 0.067], ["C", 0.8333, 0.3333, 0.067], ["C", 0.0, 0.6667, 0.067], ["C", 0.0, 0.1667, 0.067], ["Si", 0.1667, 0.5, 0.1073], ["Si", 0.3333, 0.8333, 0.1073], ["Si", 0.1667, 1.0, 0.1073], ["Si", 0.3333, 0.3333, 0.1073], ["Si", 0.5, 0.6667, 0.1073], ["Si", 0.5, 0.1667, 0.1073], ["Si", 0.6667, 0.5, 0.1073], ["Si", 0.8333, 0.8333, 0.1073], ["Si", 0.6667, 1.0, 0.1073], ["Si", 0.8333, 0.3333, 0.1073], ["Si", 0.0, 0.6667, 0.1073], ["Si", 0.0, 0.1667, 0.1073], ["C", 0.1667, 0.6667, 0.1208], ["C", 0.3333, 0.0, 0.1208], ["C", 0.1667, 0.1667, 0.1208], ["C", 0.3333, 0.5, 0.1208], ["C", 0.5, 0.8333, 0.1208], ["C", 0.5, 0.3333, 0.1208], ["C", 0.6667, 0.6667, 0.1208], ["C", 0.8333, 0.0, 0.1208], ["C", 0.6667, 0.1667, 0.1208], ["C", 0.8333, 0.5, 0.1208], ["C", 0.0, 0.8333, 0.1208], ["C", 0.0, 0.3333, 0.1208], ["Si", 0.1667, 0.6667, 0.161], ["Si", 0.3333, 0.0, 0.161], ["Si", 0.1667, 0.1667, 0.161], ["Si", 0.3333, 0.5, 0.161], ["Si", 0.5, 0.8333, 0.161], ["Si", 0.5, 0.3333, 0.161], ["Si", 0.6667, 0.6667, 0.161], ["Si", 0.8333, 0.0, 0.161], ["Si", 0.6667, 0.1667, 0.161], ["Si", 0.8333, 0.5, 0.161], ["Si", 0.0, 0.8333, 0.161], ["Si", 0.0, 0.3333, 0.161], ["C", 1.0, 0.5, 0.1743], ["C", 0.1667, 0.8333, 0.1743], ["C", 0.0, 0.0, 0.1743], ["C", 0.1667, 0.3333, 0.1743], ["C", 0.3333, 0.6667, 0.1743], ["C", 0.3333, 0.1667, 0.1743], ["C", 0.5, 0.5, 0.1743], ["C", 0.6667, 0.8333, 0.1743], ["C", 0.5, 1.0, 0.1743], ["C", 0.6667, 0.3333, 0.1743], ["C", 0.8333, 0.6667, 0.1743], ["C", 0.8333, 0.1667, 0.1743], ["Si", 1.0, 0.5, 0.2147], ["Si", 0.1667, 0.8333, 0.2147], ["Si", 0.0, 0.0, 0.2147], ["Si", 0.1667, 0.3333, 0.2147], ["Si", 0.3333, 0.6667, 0.2147], ["Si", 0.3333, 0.1667, 0.2147], ["Si", 0.5, 0.5, 0.2147], ["Si", 0.6667, 0.8333, 0.2147], ["Si", 0.5, 1.0, 0.2147], ["Si", 0.6667, 0.3333, 0.2147], ["Si", 0.8333, 0.6667, 0.2147], ["Si", 0.8333, 0.1667, 0.2147], ["C", 0.1667, 0.6667, 0.2281], ["C", 0.3333, 0.0, 0.2281], ["C", 0.1667, 0.1667, 0.2281], ["C", 0.3333, 0.5, 0.2281], ["C", 0.5, 0.8333, 0.2281], ["C", 0.5, 0.3333, 0.2281], ["C", 0.6667, 0.6667, 0.2281], ["C", 0.8333, 0.0, 0.2281], ["C", 0.6667, 0.1667, 0.2281], ["C", 0.8333, 0.5, 0.2281], ["C", 0.0, 0.8333, 0.2281], ["C", 0.0, 0.3333, 0.2281], ["H", 0.1667, 0.6667, 0.2509], ["H", 0.3333, 0.0, 0.2509], ["H", 0.1667, 0.1667, 0.2509], ["H", 0.3333, 0.5, 0.2509], ["H", 0.5, 0.8333, 0.2509], ["H", 0.5, 0.3333, 0.2509], ["H", 0.6667, 0.6667, 0.2509], ["H", 0.8333, 0.0, 0.2509], ["H", 0.6667, 0.1667, 0.2509], ["H", 0.8333, 0.5, 0.2509], ["H", 0.0, 0.8333, 0.2509], ["H", 0.0, 0.3333, 0.2509], ["O", 0.6819, 0.0379, 0.6648], ["Mg", 0.6434, 0.3293, 0.6916], ["Mg", 0.6739, 0.9879, 0.9429], ["Mg", 0.2033, 0.8097, 0.8324], ["N", 0.7109, 0.6578, 0.7492], ["O", 0.3341, 0.3301, 0.8416], ["N", 0.2067, 0.6763, 0.9161], ["O", 0.9946, 0.272, 0.7551], ["Mg", 0.1871, 0.1218, 0.8461], ["Mg", 0.8371, 0.026, 0.6396], ["O", 0.9924, 0.5102, 0.619], ["O", 0.9993, 0.5147, 0.9639], ["N", 0.9983, 0.818, 0.9124], ["O", 0.6592, 0.5292, 0.8593], ["Mg", 0.3985, 0.2122, 0.8963], ["Mg", 0.8232, 0.5038, 0.6442], ["N", 0.5435, 0.7415, 0.8092], ["O", 0.36, 0.8493, 0.6721], ["N", 0.1671, 0.3545, 0.9614], ["Mg", 0.6011, 0.7393, 0.7217], ["N", 0.842, 0.3711, 0.6758], ["O", 0.5028, 0.992, 0.9649], ["Mg", 0.3193, 0.4963, 0.6372], ["O", 0.8337, 0.7311, 0.817], ["Mg", 0.551, 0.452, 0.7597], ["Mg", 0.5347, 0.3595, 0.8388], ["Mg", 0.1876, 0.8584, 0.8916], ["N", 0.8254, 0.1684, 0.9622], ["O", 0.6807, 0.8311, 0.9633], ["Al", 0.2763, 0.3989, 0.8729], ["O", 0.5449, 0.3357, 0.7973], ["N", 0.3318, 0.1767, 0.9627], ["Mg", 0.9581, 0.0384, 0.7022], ["O", 0.5413, 0.8756, 0.9089], ["Mg", 0.2161, 0.4423, 0.7459], ["O", 0.5216, 0.3185, 0.7264], ["Mg", 0.3405, 0.307, 0.8004], ["N", 0.1666, 0.5272, 0.7884], ["O", 0.258, 0.3435, 0.7161], ["O", 0.0982, 0.3803, 0.8672], ["O", 0.9803, 0.051, 0.8496], ["Mg", 0.1767, 0.6743, 0.6426], ["O", 0.3904, 0.6668, 0.7369], ["N", 0.8809, 0.2961, 0.8171], ["Mg", 0.1654, 0.1791, 0.6364], ["N", 0.2265, 0.2455, 0.898], ["Mg", 0.0155, 0.6882, 0.942], ["Mg", 0.1515, 0.8709, 0.7226], ["O", 0.6298, 0.4801, 0.6688], ["Mg", 0.6973, 0.4206, 0.8875], ["O", 0.8322, 0.6637, 0.9644], ["Mg", 0.8583, 0.087, 0.8223], ["O", 0.6773, 0.1516, 0.7153], ["O", 0.6695, 0.8335, 0.6219], ["O", 0.0472, 0.6099, 0.8452], ["N", 0.8678, 0.9811, 0.7834], ["Al", 0.812, 0.1912, 0.6872], ["Mg", 0.0002, 0.9194, 0.8084], ["Mg", 0.6596, 0.1759, 0.6378], ["O", 0.1042, 0.7972, 0.7931], ["O", 0.8508, 0.3814, 0.8969], ["Mg", 0.9432, 0.8686, 0.8744], ["N", 0.1463, 0.3352, 0.6194], ["Mg", 0.9965, 0.1687, 0.9459], ["Mg", 0.8366, 0.338, 0.9425], ["Mg", 0.9951, 0.3526, 0.6417], ["Mg", 0.5689, 0.9524, 0.8041], ["Mg", 0.3914, 0.6229, 0.78], ["Mg", 0.462, 0.4571, 0.693], ["Mg", 0.2832, 0.9914, 0.7842], ["Al", 0.6971, 0.9449, 0.8835], ["Mg", 0.0502, 0.5309, 0.8845], ["O", 0.3091, 0.3334, 0.6642], ["N", 0.081, 0.0136, 0.7306], ["Al", 0.9757, 0.3805, 0.782], ["O", 0.3395, 0.8172, 0.8647], ["Mg", 0.9278, 0.617, 0.8122], ["N", 0.9952, 0.9893, 0.6245], ["N", 0.1606, 0.5116, 0.6771], ["Mg", 0.7149, 0.7637, 0.7874], ["O", 0.339, 0.0149, 0.7424], ["Al", 0.0114, 0.5479, 0.6902], ["O", 0.5522, 0.4226, 0.9128], ["O", 0.3308, 0.1605, 0.6193], ["O", 0.3946, 0.963, 0.815], ["N", 0.005, 0.0046, 0.9629], ["O", 0.6623, 0.3404, 0.6187], ["N", 0.6743, 0.0266, 0.8506], ["Al", 0.1637, 0.3419, 0.6846], ["Mg", 0.1877, 0.5402, 0.949], ["Mg", 0.579, 0.5953, 0.8908], ["O", 0.5547, 0.2301, 0.8664], ["O", 0.1789, 0.8422, 0.6196], ["Mg", 0.7041, 0.2897, 0.7957], ["Mg", 0.4202, 0.7153, 0.8417], ["Mg", 0.506, 0.8426, 0.6421], ["O", 0.1755, 0.8388, 0.9654], ["Mg", 0.4866, 0.3267, 0.6414], ["O", 0.3628, 0.4275, 0.77], ["Mg", 0.9977, 0.8105, 0.6369], ["N", 0.4013, 0.5934, 0.8768], ["O", 0.1463, 0.928, 0.8549], ["Mg", 0.481, 0.0237, 0.8547], ["O", 0.5047, 0.0047, 0.618], ["Mg", 0.6484, 0.4948, 0.9495], ["O", 0.8146, 0.6588, 0.6204], ["Mg", 0.0626, 0.1301, 0.7666], ["O", 0.5172, 0.6637, 0.6814], ["O", 0.6404, 0.1091, 0.7747], ["Mg", 0.3387, 0.859, 0.9416], ["O", 0.0067, 0.6748, 0.6647], ["N", 0.0494, 0.6491, 0.7255], ["Mg", 0.5446, 0.1511, 0.7439], ["Mg", 0.2958, 0.1791, 0.7256], ["Mg", 0.6408, 0.6472, 0.6449], ["N", 0.6704, 0.334, 0.9625], ["Mg", 0.1681, 0.007, 0.9414], ["Mg", 0.3386, 0.6776, 0.6956], ["Mg", 0.082, 0.4573, 0.8303], ["O", 0.8296, 0.1834, 0.6184], ["O", 0.494, 0.497, 0.6191], ["O", 0.8426, 0.0605, 0.9074], ["Mg", 0.0155, 0.1772, 0.8839], ["Mg", 0.8575, 0.8385, 0.942], ["O", 0.7255, 0.7956, 0.8777], ["N", 0.343, 0.6787, 0.6214], ["Mg", 0.6721, 0.6968, 0.84], ["O", 0.3494, 0.0238, 0.9153], ["Al", 0.3722, 0.7291, 0.8949], ["Mg", 0.5187, 0.0179, 0.6887], ["Mg", 0.7835, 0.0828, 0.7518], ["Mg", 0.33, 0.3435, 0.9424], ["Mg", 0.3487, 0.0028, 0.6404], ["Mg", 0.8534, 0.5831, 0.7434], ["O", 0.7703, 0.9405, 0.7216], ["O", 0.1887, 0.1063, 0.7983], ["O", 0.4915, 0.5072, 0.9656], ["O", 0.4971, 0.1643, 0.6664], ["Mg", 0.877, 0.8697, 0.7452], ["N", 0.9799, 0.1877, 0.6761], ["Mg", 0.1334, 0.6684, 0.7655], ["Mg", 0.7811, 0.2471, 0.8587], ["Mg", 0.4927, 0.1589, 0.9485], ["O", 0.8677, 0.4735, 0.7766]]}, "structure_after_r2scan": {"lattice_angstrom": [[9.228, 5.328, 0.0], [-9.228, 5.328, 0.0], [0.0, 0.0, 46.914]], "sites_fractional": [["Si", 0.9998, 0.5021, 0.5839], ["Si", 0.1698, 0.8334, 0.5839], ["Si", 0.9995, 0.9973, 0.5875], ["Si", 0.1618, 0.3345, 0.5844], ["Si", 0.3358, 0.6684, 0.5859], ["Si", 0.3318, 0.165, 0.5835], ["Si", 0.496, 0.4991, 0.5835], ["Si", 0.6667, 0.8336, 0.5854], ["Si", 0.5013, 0.9996, 0.5829], ["Si", 0.6658, 0.3351, 0.5835], ["Si", 0.8285, 0.6639, 0.5845], ["Si", 0.8351, 0.172, 0.5832], ["C", 0.1677, 0.6673, 0.571], ["C", 0.334, 0.9999, 0.5705], ["C", 0.1646, 0.1645, 0.5715], ["C", 0.3323, 0.5006, 0.5705], ["C", 0.5025, 0.8343, 0.5709], ["C", 0.4985, 0.333, 0.5708], ["C", 0.6651, 0.6671, 0.5714], ["C", 0.8341, 0.0009, 0.5724], ["C", 0.6662, 0.1684, 0.5705], ["C", 0.8319, 0.5009, 0.5708], ["C", 0.999, 0.8311, 0.5723], ["C", 0.9978, 0.3361, 0.5697], ["Si", 0.1669, 0.6664, 0.5308], ["Si", 0.3331, 0.9997, 0.5303], ["Si", 0.1658, 0.1659, 0.5311], ["Si", 0.333, 0.5002, 0.5307], ["Si", 0.5006, 0.833, 0.5307], ["Si", 0.4993, 0.3331, 0.5304], ["Si", 0.6662, 0.667, 0.5307], ["Si", 0.8338, 0.0001, 0.5312], ["Si", 0.6667, 0.1671, 0.5303], ["Si", 0.8333, 0.5002, 0.5305], ["Si", 0.9998, 0.833, 0.5312], ["Si", 0.9997, 0.3341, 0.5302], ["C", 0.1667, 0.5, 0.5172], ["C", 0.3333, 0.8333, 0.5172], ["C", 0.1667, 1.0, 0.5172], ["C", 0.3333, 0.3333, 0.5172], ["C", 0.5, 0.6667, 0.5172], ["C", 0.5, 0.1667, 0.5172], ["C", 0.6667, 0.5, 0.5172], ["C", 0.8333, 0.8333, 0.5172], ["C", 0.6667, 1.0, 0.5172], ["C", 0.8333, 0.3333, 0.5172], ["C", 0.0, 0.6667, 0.5172], ["C", 0.0, 0.1667, 0.5172], ["Si", 0.1667, 0.5, 0.4768], ["Si", 0.3333, 0.8333, 0.4768], ["Si", 0.1667, 1.0, 0.4768], ["Si", 0.3333, 0.3333, 0.4768], ["Si", 0.5, 0.6667, 0.4768], ["Si", 0.5, 0.1667, 0.4768], ["Si", 0.6667, 0.5, 0.4768], ["Si", 0.8333, 0.8333, 0.4768], ["Si", 0.6667, 1.0, 0.4768], ["Si", 0.8333, 0.3333, 0.4768], ["Si", 0.0, 0.6667, 0.4768], ["Si", 0.0, 0.1667, 0.4768], ["C", 0.1667, 0.6667, 0.4634], ["C", 0.3333, 0.0, 0.4634], ["C", 0.1667, 0.1667, 0.4634], ["C", 0.3333, 0.5, 0.4634], ["C", 0.5, 0.8333, 0.4634], ["C", 0.5, 0.3333, 0.4634], ["C", 0.6667, 0.6667, 0.4634], ["C", 0.8333, 0.0, 0.4634], ["C", 0.6667, 0.1667, 0.4634], ["C", 0.8333, 0.5, 0.4634], ["C", 0.0, 0.8333, 0.4634], ["C", 0.0, 0.3333, 0.4634], ["Si", 0.1667, 0.6667, 0.4231], ["Si", 0.3333, 0.0, 0.4231], ["Si", 0.1667, 0.1667, 0.4231], ["Si", 0.3333, 0.5, 0.4231], ["Si", 0.5, 0.8333, 0.4231], ["Si", 0.5, 0.3333, 0.4231], ["Si", 0.6667, 0.6667, 0.4231], ["Si", 0.8333, 0.0, 0.4231], ["Si", 0.6667, 0.1667, 0.4231], ["Si", 0.8333, 0.5, 0.4231], ["Si", 0.0, 0.8333, 0.4231], ["Si", 0.0, 0.3333, 0.4231], ["C", 1.0, 0.5, 0.4098], ["C", 0.1667, 0.8333, 0.4098], ["C", 0.0, 0.0, 0.4098], ["C", 0.1667, 0.3333, 0.4098], ["C", 0.3333, 0.6667, 0.4098], ["C", 0.3333, 0.1667, 0.4098], ["C", 0.5, 0.5, 0.4098], ["C", 0.6667, 0.8333, 0.4098], ["C", 0.5, 1.0, 0.4098], ["C", 0.6667, 0.3333, 0.4098], ["C", 0.8333, 0.6667, 0.4098], ["C", 0.8333, 0.1667, 0.4098], ["Si", 1.0, 0.5, 0.3695], ["Si", 0.1667, 0.8333, 0.3695], ["Si", 0.0, 0.0, 0.3695], ["Si", 0.1667, 0.3333, 0.3695], ["Si", 0.3333, 0.6667, 0.3695], ["Si", 0.3333, 0.1667, 0.3695], ["Si", 0.5, 0.5, 0.3695], ["Si", 0.6667, 0.8333, 0.3695], ["Si", 0.5, 1.0, 0.3695], ["Si", 0.6667, 0.3333, 0.3695], ["Si", 0.8333, 0.6667, 0.3695], ["Si", 0.8333, 0.1667, 0.3695], ["C", 0.1667, 0.6667, 0.356], ["C", 0.3333, 0.0, 0.356], ["C", 0.1667, 0.1667, 0.356], ["C", 0.3333, 0.5, 0.356], ["C", 0.5, 0.8333, 0.356], ["C", 0.5, 0.3333, 0.356], ["C", 0.6667, 0.6667, 0.356], ["C", 0.8333, 0.0, 0.356], ["C", 0.6667, 0.1667, 0.356], ["C", 0.8333, 0.5, 0.356], ["C", 0.0, 0.8333, 0.356], ["C", 0.0, 0.3333, 0.356], ["H", 0.1667, 0.6667, 0.3332], ["H", 0.3333, 0.0, 0.3332], ["H", 0.1667, 0.1667, 0.3332], ["H", 0.3333, 0.5, 0.3332], ["H", 0.5, 0.8333, 0.3332], ["H", 0.5, 0.3333, 0.3332], ["H", 0.6667, 0.6667, 0.3332], ["H", 0.8333, 0.0, 0.3332], ["H", 0.6667, 0.1667, 0.3332], ["H", 0.8333, 0.5, 0.3332], ["H", 0.0, 0.8333, 0.3332], ["H", 0.0, 0.3333, 0.3332], ["Si", 0.9954, 0.4964, 0.9999], ["Si", 0.1699, 0.8375, 0.0004], ["Si", 0.0023, 0.0016, 0.9981], ["Si", 0.1627, 0.3324, 0.9975], ["Si", 0.335, 0.6653, 0.0083], ["Si", 0.3319, 0.1698, 0.9979], ["Si", 0.4985, 0.4993, 0.0001], ["Si", 0.6744, 0.831, 0.9984], ["Si", 0.5008, 0.998, 0.0009], ["Si", 0.6663, 0.3302, 0.9987], ["Si", 0.8347, 0.6655, 0.0001], ["Si", 0.8295, 0.1638, 0.9979], ["C", 0.166, 0.6657, 0.0127], ["C", 0.3352, 0.001, 0.0132], ["C", 0.1666, 0.1689, 0.0129], ["C", 0.3314, 0.4972, 0.0136], ["C", 0.5041, 0.8318, 0.0128], ["C", 0.5004, 0.334, 0.0131], ["C", 0.6676, 0.6648, 0.0131], ["C", 0.8335, 0.999, 0.0129], ["C", 0.6649, 0.164, 0.0135], ["C", 0.8333, 0.4992, 0.0133], ["C", 0.0012, 0.8323, 0.013], ["C", 0.9979, 0.3327, 0.0126], ["Si", 0.1656, 0.666, 0.0546], ["Si", 0.3337, 0.0017, 0.0534], ["Si", 0.1662, 0.1671, 0.0528], ["Si", 0.3326, 0.498, 0.0545], ["Si", 0.5021, 0.834, 0.0545], ["Si", 0.5002, 0.3331, 0.053], ["Si", 0.6678, 0.6665, 0.0534], ["Si", 0.8339, 0.0, 0.0528], ["Si", 0.6663, 0.1666, 0.0533], ["Si", 0.8326, 0.499, 0.0534], ["Si", 0.0001, 0.8339, 0.0533], ["Si", 0.9987, 0.3318, 0.0529], ["C", 0.1667, 0.5, 0.067], ["C", 0.3333, 0.8333, 0.067], ["C", 0.1667, 1.0, 0.067], ["C", 0.3333, 0.3333, 0.067], ["C", 0.5, 0.6667, 0.067], ["C", 0.5, 0.1667, 0.067], ["C", 0.6667, 0.5, 0.067], ["C", 0.8333, 0.8333, 0.067], ["C", 0.6667, 1.0, 0.067], ["C", 0.8333, 0.3333, 0.067], ["C", 0.0, 0.6667, 0.067], ["C", 0.0, 0.1667, 0.067], ["Si", 0.1667, 0.5, 0.1073], ["Si", 0.3333, 0.8333, 0.1073], ["Si", 0.1667, 1.0, 0.1073], ["Si", 0.3333, 0.3333, 0.1073], ["Si", 0.5, 0.6667, 0.1073], ["Si", 0.5, 0.1667, 0.1073], ["Si", 0.6667, 0.5, 0.1073], ["Si", 0.8333, 0.8333, 0.1073], ["Si", 0.6667, 1.0, 0.1073], ["Si", 0.8333, 0.3333, 0.1073], ["Si", 0.0, 0.6667, 0.1073], ["Si", 0.0, 0.1667, 0.1073], ["C", 0.1667, 0.6667, 0.1208], ["C", 0.3333, 0.0, 0.1208], ["C", 0.1667, 0.1667, 0.1208], ["C", 0.3333, 0.5, 0.1208], ["C", 0.5, 0.8333, 0.1208], ["C", 0.5, 0.3333, 0.1208], ["C", 0.6667, 0.6667, 0.1208], ["C", 0.8333, 0.0, 0.1208], ["C", 0.6667, 0.1667, 0.1208], ["C", 0.8333, 0.5, 0.1208], ["C", 0.0, 0.8333, 0.1208], ["C", 0.0, 0.3333, 0.1208], ["Si", 0.1667, 0.6667, 0.161], ["Si", 0.3333, 0.0, 0.161], ["Si", 0.1667, 0.1667, 0.161], ["Si", 0.3333, 0.5, 0.161], ["Si", 0.5, 0.8333, 0.161], ["Si", 0.5, 0.3333, 0.161], ["Si", 0.6667, 0.6667, 0.161], ["Si", 0.8333, 0.0, 0.161], ["Si", 0.6667, 0.1667, 0.161], ["Si", 0.8333, 0.5, 0.161], ["Si", 0.0, 0.8333, 0.161], ["Si", 0.0, 0.3333, 0.161], ["C", 1.0, 0.5, 0.1743], ["C", 0.1667, 0.8333, 0.1743], ["C", 0.0, 0.0, 0.1743], ["C", 0.1667, 0.3333, 0.1743], ["C", 0.3333, 0.6667, 0.1743], ["C", 0.3333, 0.1667, 0.1743], ["C", 0.5, 0.5, 0.1743], ["C", 0.6667, 0.8333, 0.1743], ["C", 0.5, 1.0, 0.1743], ["C", 0.6667, 0.3333, 0.1743], ["C", 0.8333, 0.6667, 0.1743], ["C", 0.8333, 0.1667, 0.1743], ["Si", 1.0, 0.5, 0.2147], ["Si", 0.1667, 0.8333, 0.2147], ["Si", 0.0, 0.0, 0.2147], ["Si", 0.1667, 0.3333, 0.2147], ["Si", 0.3333, 0.6667, 0.2147], ["Si", 0.3333, 0.1667, 0.2147], ["Si", 0.5, 0.5, 0.2147], ["Si", 0.6667, 0.8333, 0.2147], ["Si", 0.5, 1.0, 0.2147], ["Si", 0.6667, 0.3333, 0.2147], ["Si", 0.8333, 0.6667, 0.2147], ["Si", 0.8333, 0.1667, 0.2147], ["C", 0.1667, 0.6667, 0.2281], ["C", 0.3333, 0.0, 0.2281], ["C", 0.1667, 0.1667, 0.2281], ["C", 0.3333, 0.5, 0.2281], ["C", 0.5, 0.8333, 0.2281], ["C", 0.5, 0.3333, 0.2281], ["C", 0.6667, 0.6667, 0.2281], ["C", 0.8333, 0.0, 0.2281], ["C", 0.6667, 0.1667, 0.2281], ["C", 0.8333, 0.5, 0.2281], ["C", 0.0, 0.8333, 0.2281], ["C", 0.0, 0.3333, 0.2281], ["H", 0.1667, 0.6667, 0.2509], ["H", 0.3333, 0.0, 0.2509], ["H", 0.1667, 0.1667, 0.2509], ["H", 0.3333, 0.5, 0.2509], ["H", 0.5, 0.8333, 0.2509], ["H", 0.5, 0.3333, 0.2509], ["H", 0.6667, 0.6667, 0.2509], ["H", 0.8333, 0.0, 0.2509], ["H", 0.6667, 0.1667, 0.2509], ["H", 0.8333, 0.5, 0.2509], ["H", 0.0, 0.8333, 0.2509], ["H", 0.0, 0.3333, 0.2509], ["O", 0.6848, 0.0363, 0.665], ["Mg", 0.6471, 0.3289, 0.6919], ["Mg", 0.6722, 0.9802, 0.9434], ["Mg", 0.2132, 0.8009, 0.8324], ["N", 0.7214, 0.6496, 0.7493], ["O", 0.3438, 0.3253, 0.8413], ["N", 0.218, 0.6714, 0.9165], ["O", 0.004, 0.2641, 0.7557], ["Mg", 0.1996, 0.1164, 0.8484], ["Mg", 0.8396, 0.0247, 0.6396], ["O", 0.9937, 0.5085, 0.6192], ["O", 0.0002, 0.5109, 0.9637], ["N", 0.0075, 0.8153, 0.9123], ["O", 0.67, 0.5231, 0.8594], ["Mg", 0.412, 0.2084, 0.8971], ["Mg", 0.8263, 0.5022, 0.6442], ["N", 0.553, 0.7294, 0.8097], ["O", 0.3614, 0.8482, 0.6734], ["N", 0.1671, 0.3486, 0.9611], ["Mg", 0.6088, 0.7337, 0.722], ["N", 0.8455, 0.3685, 0.6763], ["O", 0.5003, 0.9817, 0.9651], ["Mg", 0.3209, 0.4948, 0.6367], ["O", 0.8463, 0.7252, 0.8176], ["Mg", 0.5622, 0.4432, 0.7601], ["Mg", 0.544, 0.3535, 0.8392], ["Mg", 0.1952, 0.8514, 0.8912], ["N", 0.8228, 0.1622, 0.962], ["O", 0.6789, 0.8248, 0.9634], ["Al", 0.2861, 0.3908, 0.8729], ["O", 0.5536, 0.3258, 0.7979], ["N", 0.3328, 0.1691, 0.9621], ["Mg", 0.9667, 0.0341, 0.7019], ["O", 0.5513, 0.8698, 0.9086], ["Mg", 0.2229, 0.4327, 0.746], ["O", 0.5298, 0.3074, 0.7277], ["Mg", 0.3493, 0.2968, 0.8004], ["N", 0.1764, 0.52, 0.7889], ["O", 0.2668, 0.3393, 0.7154], ["O", 0.1085, 0.374, 0.8679], ["O", 0.9912, 0.0434, 0.8494], ["Mg", 0.177, 0.6707, 0.6421], ["O", 0.3962, 0.6604, 0.7378], ["N", 0.8916, 0.2884, 0.8176], ["Mg", 0.1688, 0.1782, 0.6357], ["N", 0.2356, 0.2321, 0.8963], ["Mg", 0.013, 0.6845, 0.9429], ["Mg", 0.1651, 0.8646, 0.7209], ["O", 0.633, 0.4784, 0.6688], ["Mg", 0.7079, 0.4148, 0.8877], ["O", 0.8319, 0.6601, 0.9641], ["Mg", 0.8695, 0.0796, 0.8221], ["O", 0.6865, 0.1425, 0.7164], ["O", 0.671, 0.8325, 0.6217], ["O", 0.0569, 0.6022, 0.8455], ["N", 0.8788, 0.9723, 0.7833], ["Al", 0.8171, 0.1886, 0.6876], ["Mg", 0.0126, 0.9147, 0.8094], ["Mg", 0.6617, 0.1736, 0.638], ["O", 0.1154, 0.7882, 0.793], ["O", 0.8608, 0.3761, 0.8976], ["Mg", 0.9514, 0.8597, 0.874], ["N", 0.1479, 0.3341, 0.6193], ["Mg", 0.9917, 0.1594, 0.9462], ["Mg", 0.8362, 0.333, 0.943], ["Mg", 0.9973, 0.3499, 0.6415], ["Mg", 0.5796, 0.9419, 0.8054], ["Mg", 0.4006, 0.6103, 0.7803], ["Mg", 0.4647, 0.4569, 0.692], ["Mg", 0.2932, 0.9828, 0.7846], ["Al", 0.7075, 0.9386, 0.8838], ["Mg", 0.0596, 0.5241, 0.8847], ["O", 0.3131, 0.3321, 0.6636], ["N", 0.0929, 0.0075, 0.7294], ["Al", 0.9848, 0.3737, 0.7824], ["O", 0.3479, 0.8063, 0.8649], ["Mg", 0.9391, 0.6102, 0.8121], ["N", 0.9973, 0.988, 0.6246], ["N", 0.1654, 0.5082, 0.6769], ["Mg", 0.7274, 0.7552, 0.7876], ["O", 0.3491, 0.0043, 0.7428], ["Al", 0.017, 0.5445, 0.6903], ["O", 0.5614, 0.417, 0.9126], ["O", 0.3342, 0.1591, 0.6193], ["O", 0.4045, 0.9529, 0.8153], ["N", 0.0055, 0.9985, 0.9626], ["O", 0.6641, 0.338, 0.6189], ["N", 0.6845, 0.0181, 0.8505], ["Al", 0.1683, 0.3385, 0.6844], ["Mg", 0.1735, 0.5217, 0.9468], ["Mg", 0.5895, 0.5893, 0.8909], ["O", 0.5664, 0.2237, 0.8664], ["O", 0.1806, 0.8403, 0.6197], ["Mg", 0.7125, 0.2781, 0.7967], ["Mg", 0.4227, 0.6982, 0.8418], ["Mg", 0.5086, 0.8424, 0.6419], ["O", 0.1778, 0.8326, 0.9652], ["Mg", 0.4896, 0.3258, 0.6411], ["O", 0.3705, 0.4148, 0.7694], ["Mg", 0.0003, 0.8093, 0.6371], ["N", 0.4102, 0.5843, 0.8774], ["O", 0.1549, 0.9191, 0.8543], ["Mg", 0.4904, 0.014, 0.8553], ["O", 0.5059, 0.0037, 0.6182], ["Mg", 0.648, 0.4902, 0.95], ["O", 0.8175, 0.6572, 0.6204], ["Mg", 0.0731, 0.1209, 0.7665], ["O", 0.5224, 0.6636, 0.682], ["O", 0.6509, 0.0981, 0.7757], ["Mg", 0.339, 0.8597, 0.9405], ["O", 0.0102, 0.6741, 0.6655], ["N", 0.0604, 0.6436, 0.7259], ["Mg", 0.555, 0.1421, 0.7449], ["Mg", 0.3074, 0.1761, 0.7258], ["Mg", 0.6443, 0.6464, 0.6439], ["N", 0.6713, 0.3303, 0.9626], ["Mg", 0.1676, 0.0014, 0.9408], ["Mg", 0.3425, 0.6747, 0.6961], ["Mg", 0.0906, 0.449, 0.8307], ["O", 0.831, 0.1818, 0.6185], ["O", 0.4958, 0.4953, 0.619], ["O", 0.8529, 0.0549, 0.9076], ["Mg", 0.0247, 0.1684, 0.8838], ["Mg", 0.858, 0.8345, 0.9414], ["O", 0.7358, 0.7893, 0.8782], ["N", 0.345, 0.6777, 0.6215], ["Mg", 0.6836, 0.6916, 0.8404], ["O", 0.3594, 0.0183, 0.9145], ["Al", 0.3831, 0.7219, 0.8953], ["Mg", 0.5239, 0.0167, 0.6895], ["Mg", 0.7932, 0.0743, 0.752], ["Mg", 0.3298, 0.335, 0.9426], ["Mg", 0.3501, 0.0007, 0.6409], ["Mg", 0.8655, 0.5751, 0.7444], ["O", 0.7806, 0.9316, 0.7218], ["O", 0.1991, 0.0976, 0.7978], ["O", 0.4889, 0.502, 0.9654], ["O", 0.4999, 0.1626, 0.6673], ["Mg", 0.8889, 0.862, 0.745], ["N", 0.9838, 0.185, 0.6763], ["Mg", 0.1554, 0.6676, 0.765], ["Mg", 0.7902, 0.2378, 0.859], ["Mg", 0.497, 0.1529, 0.9494], ["O", 0.8728, 0.4609, 0.777]]}, "definitions": "The barrier for holes is the channel's valence edge less the insulator's, and that for electrons is the insulator's conduction edge less the channel's. By our own rule, the glass's valence edge passes over one filled level for every 20 anions, which in oxides usually puts it 0.2 to 0.7 eV under the highest, and with nitrogen can put it further. Its conduction edge passes over up to as many empty levels that are spread over fewer than ten atoms.", "run_times": ["r²SCAN and HSE06 on the channel's crystal (8 atoms): 8 s on 16 vCPUs (Intel Xeon).", "melt, quench and vibrations of the glass with PET-MAD, 6 runs (134 atoms): 2,423 to 3,754 s each on 4 vCPUs (AMD EPYC).", "r²SCAN relaxation of the glass in the DFT code, 6 runs (134 atoms): 87 to 410 s each on 16 vCPUs (AMD EPYC, Intel Xeon).", "levels of the glass in the DFT code, once with HSE06 and twice with dielectric-dependent PBE0, 6 runs (134 atoms): 438 to 1,055 s each on 16 vCPUs (Intel Xeon).", "melt and quench of the insulator on the channel with PET-MAD, 10 runs (312 atoms): 592 to 1,809 s each on 16 vCPUs (AMD EPYC, Intel Xeon).", "r²SCAN relaxation of the stack in the DFT code, 10 runs (408 atoms): 209 to 446 s each on 16 vCPUs (AMD EPYC, Intel Xeon)."]}